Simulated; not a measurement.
{"formula": "CrPt9Sb2", "space_group": "P4/mmm", "property": "Bader charges", "method": {"name": "r²SCAN, with Bader's analysis of the density", "program": "our DFT code", "known_error": "In our tests on over 100 crystals, our DFT code's and VASP's mean charges of an element differed by 0.01 e in the median, and by about 0.3 e at most, in perchlorates, where our DFT code's match a calculation with all the electrons."}, "notes": ["Sites are numbered by element in the order of the structure's list, and are given only where an element's atoms differ by 0.05 e or more.", "A Bader charge is not an oxidation state: in a salt it's usually smaller, and in an alloy it also counts how the atoms share the space.", "Our own script averages the atoms' charges, and gives any maximum of the density on a bond between two like atoms of a non-metal or metalloid to those atoms.", "Electrons between the atoms, as in an electride, count as an atom's unless the density has a maximum there.", "The values leave out spin–orbit coupling.", "The remaining notes are on the crystal's structure and ground state.", "r²SCAN puts the magnetic metals Cr, Fe and Co too low in energy beside many of their compounds, so one that has been made can seem unstable, most of all where that element is among its competing phases.", "r²SCAN can give a metal moments that are too large, or that the real one lacks, and can choose the wrong order."], "caution": "The crystal's structure or ground state is in some doubt; see the notes after the results.", "values": {"mean_charges_e": {"Cr": 1.13, "Pt": -0.36, "Sb": 1.06}, "charges_of_unlike_sites_e": {"Pt1": -0.36, "Pt2": -0.27, "Pt3": -0.38, "Pt4": -0.4}, "mean_basin_volumes_Å3": {"Cr": 9.9, "Pt": 17.0, "Sb": 14.9}}, "structure": {"cell": {"a": 3.981, "c": 12.174}, "sites": [["Cr", "1a", 0, 0, 0], ["Pt", "1c", 0.5, 0.5, 0], ["Pt", "2e", 0, 0.5, 0.5], ["Pt", "2h", 0.5, 0.5, 0.3362], ["Pt", "4i", 0, 0.5, 0.1599], ["Sb", "2g", 0, 0, 0.3195]], "relaxed_in": "r²SCAN", "starting_structure": "a calculated one from the Alexandria database"}, "ground_state": {"method": "r²SCAN", "program": "our DFT code", "energy_above_hull_meV_per_atom": 77, "magnetic_order": "antiferromagnetic", "kind_of_order_is_decided_in_this_method": false}, "notes_on_the_results": {"notes": ["The remaining notes are on the crystal's structure and ground state.", "The magnetic order is undecided, since the lowest states are too close to rank with confidence."]}, "run_times": {"this_property": ["Our DFT code, r²SCAN single point with Bader charges (24 atoms, 242 k-points, spin-polarised): 98 s on 16 vCPUs (Intel Xeon)."]}}